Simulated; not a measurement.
{"formula": "RbBSe3", "space_group": "P2_1/c", "property": "Bader charges", "method": {"name": "r²SCAN+rVV10, with Bader's analysis of the density", "program": "our DFT code", "known_error": "In our tests on over 100 crystals, our DFT code's and VASP's mean charges of an element differed by 0.01 e in the median, and by about 0.3 e at most, in perchlorates, where our DFT code's match a calculation with all the electrons."}, "notes": ["Sites are numbered by element in the order of the structure's list, and are given only where an element's atoms differ by 0.05 e or more.", "A Bader charge is not an oxidation state: in a salt it's usually smaller, and in an alloy it also counts how the atoms share the space.", "Our own script averages the atoms' charges, and gives any maximum of the density on a bond between two like atoms of a non-metal or metalloid to those atoms.", "The remaining notes are on the crystal's structure and ground state.", "The gap in r²SCAN+rVV10 is typically 20 to 30% too narrow, by our tests."], "values": {"mean_charges_e": {"Rb": 0.82, "B": 0.84, "Se": -0.56}, "charges_of_unlike_sites_e": {"Se1": -0.76, "Se2": -0.49, "Se3": -0.42}, "mean_basin_volumes_Å3": {"Rb": 28.9, "B": 6.4, "Se": 32.3}}, "structure": {"cell": {"a": 7.211, "b": 12.312, "c": 6.169, "beta": 105.11}, "sites": [["Rb", "4e", 0.2437, 0.0764, 0.2948], ["B", "4e", 0.1982, 0.7294, 0.1789], ["Se", "4e", 0.0353, 0.6921, 0.8633], ["Se", "4e", 0.2969, 0.5872, 0.3384], ["Se", "4e", 0.4427, 0.6805, 0.6767]], "relaxed_in": "r²SCAN+rVV10", "starting_structure": "a measured one from the Crystallography Open Database"}, "ground_state": {"method": "r²SCAN+rVV10", "program": "our DFT code", "energy_above_hull_meV_per_atom": 0, "magnetic_order": "none"}, "run_times": {"this_property": ["Our DFT code, r²SCAN+rVV10 single point with Bader charges (20 atoms, 90 k-points): 32 s on 16 vCPUs (AMD EPYC)."]}}